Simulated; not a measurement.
{"formula": "Sr2YOsO6", "space_group": "P2_1/c", "property": "lattice thermal conductivity", "of": {"temperature_K": 300}, "method": {"name": "the phonons' Boltzmann equation with three-phonon, four-phonon and isotope scattering but none by spins, and wave-like tunnelling between branches, on forces from r²SCAN", "program": "The DFT code, phono3py 4.13 and FourPhonon 1.3, with our own scripts for the force constants", "known_error": "In our test of r²SCAN near 300 K on 44 crystals that are bonded in three dimensions, it lay typically 13% above single crystals' measured values and 50% above polycrystals', and one in ten was off by a factor of 2. None of those was a metal or a magnet, or held hydrogen."}, "notes": ["The crystal is taken as perfectly ordered, and any mixing of its elements on one kind of site, as in a solid solution, would usually lower the conductivity, and greatly if their masses differ widely.", "The conductivity is a mean over directions, for the perfect lattice as it is at 0 K, whether or not that survives to this temperature.", "The force constants were fitted to the forces in 70 randomly displaced supercells, with Born charges found by perturbation theory with PBEsol+U, on the crystal as relaxed in that, with a U of 2.5 eV on Os.", "The forces are those of the antiferromagnetic state that was calculated, at 0 K. Heat that the spins carry is left out, and so is their scattering of phonons. That scattering would lower the lattice's part, above all where the spins are disordered. In our test at 300 K, MnF₂, MnO and MnTe, and NiO and Fe₂O₃ with a U, came out at 0.7 to 1.4 times their measured conductivities, but Cr₂O₃ at 3.4 times.", "The strongest bonds set the cubic forces' share, which says little of a loosely held atom.", "The carriers' medians are weighted by the heat that each mode carries, and that of the free path needn't be the product of the other two. These medians follow whichever modes still carry the heat, so more scattering can raise them.", "Branches are counted from the lowest at each wavevector.", "The phonons' mesh has 405 wavevectors, and a listed mode's share of the heat is that of all its equivalent wavevectors together. The modes nearest Γ also stand for the longer waves that the mesh misses, so their shares, and those of the lowest frequencies, depend on the mesh.", "Tunnelling between branches is in the conductivity, and is left out of the shares of the heat and of the medians.", "The heat capacity and the diffusivity too are the vibrations' alone.", "Wavevectors q are in the reciprocal axes of the conventional cell.", "The values leave out spin–orbit coupling.", "The remaining notes are on the crystal's structure and ground state.", "The magnetic orders were compared without spin–orbit coupling, which is strong on Os, and can change which is lowest.", "r²SCAN can choose the wrong magnetic order, or give one to a crystal that really has none."], "caution": "The crystal's structure or ground state is in some doubt; see the notes after the results.", "values": {"conductivity_W_per_m_K": 3.5, "conductivity_by_axis_W_per_m_K": {"a": 3.4, "b": 3.3, "c": 3.5}, "principal_conductivities_W_per_m_K": [3.3, 3.4, 3.7], "isotopically_pure_conductivity_W_per_m_K": 3.5, "conductivity_in_100_nm_grains_W_per_m_K": 2.5, "conductivity_by_axis_within_one_100_nm_grain_W_per_m_K": {"a": 2.5, "b": 2.4, "c": 2.6}, "frequency_below_which_heat_is_carried_in_100_nm_grains_cm-1": {"50%": 68, "90%": 196}, "percent_of_heat_by_the_lowest_three_branches_in_100_nm_grains": 63, "lattice_thermal_diffusivity_mm2_per_s": 1.4, "isochoric_heat_capacity_MJ_per_m3_K": 2.44, "heat_carriers": {"median_free_path_nm": 27, "median_speed_km_per_s": 2.9, "median_lifetime_ps": 9.1, "percent_of_heat_capacity_that_carries_half_the_heat": 0.59}, "frequency_below_which_heat_is_carried_cm-1": {"50%": 60, "90%": 149}, "percent_of_heat_by_frequency_cm-1": {"0 to 50": 39, "50 to 100": 39, "100 to 150": 12, "150 to 200": 3, "200 to 250": 2, "250 to 300": 1, "over 300": 4}, "percent_of_heat_by_branch": {"1": 24, "2": 23, "3": 26, "4": 2, "5": 3, "6": 1, "7 to 60": 22}, "modes_that_carry_the_most_heat": [{"branch": 3, "at": "q = (1/9, 0, 0)", "equivalent_wavevectors": 2, "frequency_cm-1": 45, "speed_km_per_s": 5.6, "lifetime_ps": 22, "percent_of_heat": 3.1}, {"branch": 3, "at": "q = (0, 1/9, 0)", "equivalent_wavevectors": 2, "frequency_cm-1": 37, "speed_km_per_s": 5.7, "lifetime_ps": 25, "percent_of_heat": 3.1}, {"branch": 3, "at": "q = (0, 1/9, 1/5)", "equivalent_wavevectors": 4, "frequency_cm-1": 62, "speed_km_per_s": 5.7, "lifetime_ps": 13, "percent_of_heat": 3.1}, {"branch": 3, "at": "q = (1/9, 1/9, −1/5)", "equivalent_wavevectors": 4, "frequency_cm-1": 60, "speed_km_per_s": 5.7, "lifetime_ps": 13, "percent_of_heat": 3.1}, {"branch": 3, "at": "q = (1/9, 0, −1/5)", "equivalent_wavevectors": 2, "frequency_cm-1": 43, "speed_km_per_s": 5.7, "lifetime_ps": 21, "percent_of_heat": 3.0}, {"branch": 3, "at": "q = (0, 0, 1/5)", "equivalent_wavevectors": 2, "frequency_cm-1": 52, "speed_km_per_s": 6.1, "lifetime_ps": 16, "percent_of_heat": 2.8}, {"branch": 3, "at": "q = (1/9, 1/9, 0)", "equivalent_wavevectors": 4, "frequency_cm-1": 62, "speed_km_per_s": 5.7, "lifetime_ps": 10, "percent_of_heat": 2.5}, {"branch": 2, "at": "q = (0, 1/9, 0)", "equivalent_wavevectors": 2, "frequency_cm-1": 24, "speed_km_per_s": 3.7, "lifetime_ps": 44, "percent_of_heat": 2.3}], "heat_capacity_weighted_anharmonic_linewidth_percent_of_frequency": 2.4, "cubic_forces_at_classical_thermal_displacements_percent_of_harmonic": 15, "four_phonon_percent_of_heat_carrying_phonons_scattering": 10, "tunnelling_percent_of_conductivity": 10}, "structure": {"cell": {"a": 5.779, "b": 5.825, "c": 9.997, "beta": 125}, "sites": [["Sr", "4e", 0.2581, 0.0337, 0.7507], ["Y", "2a", 0, 0, 0], ["Os", "2d", 0.5, 0, 0.5], ["O", "4e", 0.1945, 0.0176, 0.2661], ["O", "4e", 0.2675, 0.6996, 0.0371], ["O", "4e", 0.3421, 0.2292, 0.0389]], "relaxed_in": "r²SCAN", "starting_structure": "a calculated one from the Materials Project"}, "ground_state": {"method": "r²SCAN", "program": "dft", "energy_above_hull_meV_per_atom": 0, "magnetic_order": "antiferromagnetic"}, "notes_on_the_results": {"notes": ["The direction of the lowest principal value lies along b.", "The conductivity would be 10% higher without four-phonon scattering, and 1% lower in the relaxation-time approximation.", "Our own correction for the longest sound waves, which phono3py's mesh samples poorly, gives 15% of the conductivity.", "The grains' walls are taken to scatter every phonon. The conductivity in grains includes 0.36 W/(m K) of tunnelling, which was calculated again with the walls' scattering added to the modes' widths. The values by axis within one grain include tunnelling.", "Tunnelling isn't calculated again for the mean values without four-phonon scattering and with one isotope of each element, but is held at 0.36 W/(m K).", "By the fitted force constants, the lowest optical mode at Γ is 86 cm⁻¹, with 51% of its kinetic energy on Sr, 25% on Os, 13% on O and 11% on Y; and the lowest mode of the waves that double the cell, at q = (0, 0, 1/2), is 58 cm⁻¹, with 37% of its kinetic energy on Sr, 30% on Os, 17% on Y and 16% on O. A mode can be low because its atoms are heavy, so these shares needn't show which atom is held most loosely.", "A separate calculation of its harmonic spectrum, by frozen waves, found no imaginary mode at its own wavevectors.", "The remaining notes are on the crystal's structure and ground state.", "Without a U, the gap in r²SCAN of a compound with moments on an open d shell can be several times too narrow."]}, "run_times": {"this_property": ["Drawing of randomly displaced supercells: 2 s on 4 vCPUs (AMD EPYC).", "r²SCAN single point, 74 runs (spin-polarised): from 15 s (60 atoms, 6 k-points) to 81 s (100 atoms, 9 k-points) on 16 vCPUs (AMD EPYC), summing to 44 min.", "PBEsol+U single point (20 atoms, 36 k-points, spin-polarised): 19 s on 4 vCPUs (AMD EPYC).", "PBEsol+U single point, 2 runs (20 atoms, spin-polarised): 19 s (150 k-points) and 25 s (192 k-points) on 16 vCPUs (AMD EPYC).", "PBEsol+U relaxation (20 atoms, 72 k-points, spin-polarised, 5 steps): 21 s on 16 vCPUs (AMD EPYC).", "PBEsol+U single point with band energies, 3 runs (20 atoms, 150 k-points, spin-polarised): from 18 s (bands at 15 k-points) to 59 s (bands at 260 k-points) on 16 vCPUs, summing to 1.8 min.", "PBEsol+U DFPT permittivity and Born charges with their ground state (20 atoms, 90 k-points, further k-points of its own for the field's response, spin-polarised): 2.6 min on 16 vCPUs (AMD EPYC).", "phono3py and FourPhonon, phonon Boltzmann transport with three-phonon scattering and randomly sampled four-phonon processes, after a fit of force constants to given forces (20 atoms, 405 three-phonon q-points): 5.8 min on 16 vCPUs (AMD EPYC).", "Together these used 15 vCPU-hours."]}}